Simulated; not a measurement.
{"formula": "Mg8Pt2Si", "space_group": "Immm", "property": "plasma frequency and Fermi velocity", "method": {"name": "r²SCAN", "program": "The DFT code and BoltzTraP2 26.3.1", "known_error": "In our tests on 28 metals, its plasma frequencies missed the measured ones by 13% in the median and were mostly too high, most of all in the magnets Fe and FeSn, at 1.7 and 2.6 times the measured."}, "notes": ["BoltzTraP2 interpolated the bands from 454 irreducible k-points. The sums over the Fermi surface are at 300 K, without spin–orbit coupling. The plasma frequency is Drude's, unscreened. All electrons are taken to have one mean free path λ, which isn't calculated. Correlations that make electrons heavier are left out."], "structure": {"cell": {"a": 4.462, "b": 6.635, "c": 13.697}, "sites": [["Mg", "4g", 0, 0.2898, 0], ["Mg", "4i", 0, 0, 0.1695], ["Mg", "8l", 0, 0.2281, 0.3429], ["Pt", "4j", 0.5, 0, 0.3207], ["Si", "2b", 0, 0.5, 0.5]], "relaxed_in": "r²SCAN", "starting_structure": "a calculated one from the Alexandria database"}, "values": {"plasma_frequency_eV": 4.9, "rms_fermi_velocity_1e5_m_per_s": 6.98, "resistivity_times_mean_free_path_1e-16_ohm_m2": 15.4, "lowest_plasma_frequency_eV": 4.43, "highest_plasma_frequency_eV": 5.53, "resistivity_times_mean_free_path_along_best_axis_1e-16_ohm_m2": 11.9, "resistivity_times_mean_free_path_along_worst_axis_1e-16_ohm_m2": 18.5}, "ground_state": {"method": "r²SCAN", "program": "dft", "energy_above_hull_meV_per_atom": 65, "magnetic_order": "none"}, "notes_on_the_results": {"notes": ["The plasma frequency is 5.53 eV along a, 4.66 along b and 4.43 along c, with a root mean square of 4.90. On their own k-mesh, these sums have 0.35 states per eV and atom at the Fermi level.", "The resistivity times λ is 11.9 × 10⁻¹⁶ Ω m² along a, 17.6 along b and 18.5 along c, with a harmonic mean of 15.4."]}, "run_times": {"this_property": ["r²SCAN single point with band energies, 5 runs (11 atoms, 240 k-points): from 7 s (bands at 77 k-points) to 18 s (bands at 454 k-points) on 16 vCPUs (AMD EPYC), summing to 69 s.", "BoltzTraP2, band interpolation and Boltzmann transport, 3 runs (11 atoms, 4 bands): from 5 s (77 irreducible k-points) to 8 s (454 irreducible k-points) on 4 vCPUs (AMD EPYC), summing to 19 s.", "Together these used 20 vCPU-minutes."]}}